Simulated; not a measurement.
{"formula": "YCrO4F", "space_group": "C2/m", "property": "surface energy and band edges", "of": {"face": "(1 0 0)", "termination": "O, with F at 0.39 Å and Cr at 1.59 Å beneath it as cut"}, "method": {"name": "r²SCAN on a slab, with HSE06 for the band edges that are marked so", "program": "dft", "known_error": "In our tests on ten faces, ionisation energies were on average 0.4 eV off in HSE06 and 0.8 in r²SCAN, and up to 1.1 and 1.7 too low (MgO), and seven faces' affinities 0.3 and 0.4 eV off on average, and up to 0.9 and 1.2; the surface energy is untested."}, "notes": ["The band edges are the crystal's own, and leave out the face's states in the gap.", "The cut isn't flat, but goes round some atoms.", "The cut breaks 4.2 Y–F (2.21 Å) and 4.2 Y–O (2.35 Å) bonds per nm², for the two new faces together.", "The slab is bare and stoichiometric. A learned potential (PET-OMat) chose its cut and starting positions, from which r²SCAN relaxed it, with its middle held. A reconstruction may have been missed.", "The remaining notes are on the crystal's structure and ground state.", "In a chromate or an alkali metal's vanadate, the gap in r²SCAN can be too wide, as four were by 15 to 23% in our tests."], "caution": "Some of these results are doubtful; see the notes after them.", "structure": {"cell": {"a": 9.204, "b": 7.156, "c": 6.625, "beta": 106.63}, "sites": [["Y", "4i", 0.2046, 0, 0.1053], ["Cr", "4i", 0.3499, 0, 0.7225], ["O", "4i", 0.2594, 0, 0.476], ["O", "4i", 0.4697, 0, 0.2462], ["O", "8j", 0.1983, 0.3185, 0.153], ["F", "4i", 0.0143, 0, 0.8197]], "relaxed_in": "r²SCAN", "starting_structure": "a calculated one from the Alexandria database", "slab": {"atoms": 70, "thickness_A": 22.0, "surface_cell": {"a": 6.62, "b": 7.16, "gamma": 90.0}}}, "values": {"surface_energy_J_per_m2": 0.55, "ionisation_energy_eV": 9.56, "electron_affinity_eV": 6.89, "ionisation_energy_hse06_eV": 10.36, "electron_affinity_hse06_eV": 6.58, "gap_at_face_eV": 2.35, "filled_surface_states_above_valence_top_eV": 0.31, "tensile_surface_stress_averaged_over_directions_N_per_m": 1.0, "outer_atoms_move_out_from_slab_middle_A": {"O": 0.04}}, "ground_state": {"method": "r²SCAN", "program": "dft", "energy_above_hull_meV_per_atom": 4, "magnetic_order": "none"}, "notes_on_the_results": {"notes": ["Those differ slightly, which adds to the error of any difference between the runs, and can by itself fail a check."]}, "run_times": {"this_property": ["The learned potential PET-OMat, first guess at the structure, which DFT may not use (14 atoms): 13 s on 4 vCPUs (Intel Xeon).", "The learned potential PET-OMat, screening and relaxations of candidate slabs, 3 runs (at most 128 atoms): from 71 s (1 face) to 8.7 min (13 faces) on 16 vCPUs (AMD EPYC), summing to 12 min.", "r²SCAN relaxation in a fixed cell, 2 runs (9 k-points, cell with vacuum): 17 s (28 atoms, 5 steps) and 91 s (42 atoms, 6 steps) on 4 vCPUs.", "r²SCAN single point, 4 runs: from 6 s (14 atoms, 4×4×4 k-mesh) to 38 s (42 atoms, 16 k-points, cell with vacuum) on 4 vCPUs, summing to 73 s.", "r²SCAN single point with band energies, 4 runs (cell with vacuum): from 18 s (42 atoms, 16 k-points, bands at 24 k-points) to 35 s (70 atoms, 12 k-points, bands at 16 k-points) on 16 vCPUs (AMD EPYC), summing to 1.8 min.", "HSE06 single point with band energies (14 atoms, 48 k-points, bands at 4 k-points): 9 s on 16 vCPUs (AMD EPYC).", "r²SCAN single point with band energies, 2 runs (14 atoms, bands at 1 k-point): 5 s (48 k-points) and 6 s (45 k-points) on 4 vCPUs.", "HSE06 single point (28 atoms, 9 k-points, cell with vacuum): 4.1 min on 16 vCPUs (AMD EPYC).", "r²SCAN relaxation in a fixed cell, 6 runs (9 k-points, cell with vacuum): from 19 s (28 atoms, 6 steps) to 34 s (42 atoms, 6 steps) on 16 vCPUs, summing to 2.3 min.", "r²SCAN single point, 6 runs (cell with vacuum): from 14 s (42 atoms, 16 k-points) to 29 s (70 atoms, 12 k-points) on 16 vCPUs, summing to 1.9 min.", "r²SCAN single point, 5 runs: from 13 s (14 atoms, 72 k-points) to 35 s (42 atoms, 4 k-points, cell with vacuum) on 4 vCPUs (Intel Xeon), summing to 1.8 min.", "HSE06 single point, 3 runs (cell with vacuum): from 20 s to 28 s (both of those: 28 atoms, 6 k-points) on 16 vCPUs (AMD EPYC), summing to 68 s.", "Together these used 6.6 vCPU-hours.", "These runs were for 4 cuts of its faces together."]}}